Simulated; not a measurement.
{"formula": "BaZnCl4", "space_group": "Pnna", "property": "refractive index and optical absorption", "method": {"name": "r²SCAN+rVV10 by independent particles, moved to HSE06's gap, without excitons, local fields, phonons or spin–orbit coupling", "program": "dft", "known_error": "In our tests on 54 crystals with direct gaps over 1.2 eV, it missed the refractive index measured below the gap by 3% on average, while Abbe numbers were about a quarter too high, and absorption near the edge was often only half the measured."}, "notes": ["The onsets rest on HSE06's gap, which is too narrow in such halides, and leave out excitons, which lower a real edge and so take back part of that error. In our tests on five, that gap lay from 1.5 eV under the measured edge of absorption to 0.3 above it.", "The remaining notes are on the crystal's structure and ground state.", "The gap of a halide in r²SCAN+rVV10 is typically 25 to 35% too narrow, by our tests."], "values": {"refractive_index_at_long_wavelengths": 1.73, "electronic_permittivity": 2.98, "refractive_index_at_589_nm": 1.75, "refractive_index_at_589_nm_by_polarisation": {"along a": 1.76, "along b": 1.75, "along c": 1.74}, "birefringence_at_long_wavelengths": 0.022, "birefringence_at_589_nm": 0.023, "abbe_number": 46, "onset_of_direct_absorption_at_1_per_μm_eV": 6.34, "onset_above_band_gap_eV": 0.07, "onset_of_direct_absorption_at_10_per_μm_eV": 6.87, "direct_absorption_at_589_nm_per_μm": 0, "efficiency_of_an_ideal_solar_cell_0.5_μm_thick_by_direct_absorption_percent": 0.0}, "structure": {"cell": {"a": 7.237, "b": 9.762, "c": 9.485}, "sites": [["Ba", "4d", 0.1796, 0.25, 0.25], ["Zn", "4c", 0.25, 0, 0.6786], ["Cl", "8e", 0.0033, 0.5397, 0.314], ["Cl", "8e", 0.163, 0.685, 0.9486]], "relaxed_in": "r²SCAN+rVV10", "starting_structure": "a calculated one from the Materials Project"}, "ground_state": {"method": "r²SCAN+rVV10", "program": "dft", "energy_above_hull_meV_per_atom": 0, "magnetic_order": "none"}, "notes_on_the_results": {"notes": ["Every transition is moved up by 0.91 eV, which makes the least direct gap 6.27 eV, as in HSE06. That is also its band gap.", "The transition across r²SCAN+rVV10's least direct gap, at Γ, is allowed: its Kane energy 2|p|²/m is 1.98 eV, as a mean over polarisations (0.00 along a, 0.00 along b and 5.9 along c). Another strong transition lies only 0.10 eV higher, and isn't counted.", "Some polarisation reaches 1 per μm at 6.28 eV, and at 6.38 eV all of them do, a spread of 0.10 eV. By axis, it is first reached at 6.38 eV along a, 6.36 eV along b and 6.28 eV along c.", "Up to 13 eV, the mean ε₂, smoothed by 0.1 eV, has peaks of 4.8 at 9.6 eV and 4.1 at 11.0 eV."]}, "run_times": {"this_property": ["HSE06 single point with band energies (24 atoms, 12 k-points, bands at 6 k-points): 23 s on 32 vCPUs (AMD EPYC).", "r²SCAN+rVV10 single point with independent-particle optics (24 atoms, 24 k-points, 12-point k-mesh for the optics, 239 bands, k·p interpolation between the k-points): 82 s on 4 vCPUs (AMD EPYC).", "r²SCAN+rVV10 single point with independent-particle optics (24 atoms, 24 k-points, 1 k-point for the optics, 86 empty bands): 37 s on 4 vCPUs (AMD EPYC).", "Together these used 20 vCPU-minutes."]}}